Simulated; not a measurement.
{"formula": "Hf2ZrSnN", "space_group": "Cmcm", "property": "Mössbauer parameters", "of": {"nucleus": "119Sn"}, "method": {"name": "r²SCAN", "program": "dft", "known_error": "In our tests its isomer shifts missed 27 measured ones by 0.12 mm/s on average, and its splittings were typically a quarter off, and too large for tin(II)."}, "notes": ["The parameters are for atoms at rest. Velocities are for the γ ray of 23.87 keV. The splitting has the sign of eQVzz, for the excited level's tabulated quadrupole moment Q of −132 mb (Stone, IAEA, INDC(NDS)-0833, 2021).", "The isomer shift is against CaSnO₃ or SnO₂, from the density at the nucleus by a straight line that is fitted to the measured shifts of 27 sites. How well it ranks similar crystals hasn't been tested.", "Spin–orbit coupling is left out, which can move the gradients at and beside Hf and Sn. In our tests it moved some heavy elements' by next to nothing, and Bi's in Bi₂Se₃ by over half."], "values": {"sites": {"Sn": {"isomer_shift_mm_per_s": 1.66, "quadrupole_splitting_mm_per_s": -1.08, "Vzz_1e21_V_per_m2": 12.9, "asymmetry": 0.33, "Vzz_axis": "along a"}}}, "structure": {"cell": {"a": 3.406, "b": 11.595, "c": 9.009}, "sites": [["Hf", "8f", 0, 0.3764, 0.0391], ["Zr", "4c", 0, 0.0403, 0.25], ["Sn", "4c", 0, 0.7485, 0.25], ["N", "4a", 0, 0, 0]], "relaxed_in": "r²SCAN", "starting_structure": "a calculated one, made by putting other elements into a structure from the Materials Project or the Crystallography Open Database and relaxing it with the learned potential PET-OMat"}, "ground_state": {"method": "r²SCAN", "program": "dft", "energy_above_hull_meV_per_atom": 49, "magnetic_order": "none"}, "notes_on_the_results": {"notes": ["By Löwdin's projections, Sn's valence shell holds 1.28 s and 3.12 p electrons, of which the p orbital along the axis of Vzz holds 0.92 electrons, and the two across it 1.10 each on average. These counts move charge from anions to cations, so they compare only between sites with like neighbours, and to about 0.03 electron. In our tests an imbalance of under 0.2 electron followed the gradient poorly. In a few test crystals an s electron was worth about +3.6 mm/s of shift, and a p electron −0.4."]}, "run_times": {"this_property": ["r²SCAN single point with electric field gradients, 2 runs (10 atoms): 16 s (1,176 k-points) and 26 s (2,304 k-points) on 16 vCPUs (AMD EPYC).", "r²SCAN single point (10 atoms, 576 k-points): 46 s on 4 vCPUs (AMD EPYC).", "Together these used 14 vCPU-minutes."]}}